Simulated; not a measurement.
{"formula": "La3AuZn", "space_group": "Cmcm", "property": "Mössbauer parameters", "of": {"nucleus": "197Au"}, "method": {"name": "r²SCAN", "program": "dft", "known_error": "Those of linear gold(I) were 11 to 38% too small, and those of square-planar gold(III) up to 1.9 mm/s off, most of all where the measured one is near zero. These runs use the DFT code's usual PAW data, as the ground state did."}, "notes": ["The hyperfine field rests on the calculated magnetic order, leaves out its orbital and dipolar parts, which can be as large, and isn't given as a value. It has hardly been tested at this nucleus, and may be several times off.", "Spin–orbit coupling is left out, which can move the gradients at and beside Au. In our tests it moved some heavy elements' by next to nothing, and Bi's in Bi₂Se₃ by over half.", "The gradients are those of the magnetic state, whose order, uneven filling of the orbitals or slight distortion can give a site a gradient or an asymmetry that the structure's symmetry forbids.", "The line was fitted to shifts from −1.47 to +2.45 mm/s, so one outside that range may be further off.", "The remaining notes are on the crystal's structure and ground state.", "r²SCAN can give a metal moments that are too large, or that the real one lacks, and can choose the wrong order."], "structure": {"cell": {"a": 5.388, "b": 20.081, "c": 5.394}, "sites": [["La", "4c", 0, 0.0673, 0.25], ["La", "4c", 0, 0.2484, 0.25], ["La", "4c", 0, 0.4298, 0.25], ["Au", "4c", 0, 0.6567, 0.25], ["Zn", "4c", 0, 0.8458, 0.25]], "relaxed_in": "r²SCAN", "starting_structure": "a calculated one from the Alexandria database"}, "values": {"sites": {"Au": {"isomer_shift_mm_per_s": null, "quadrupole_splitting_mm_per_s": -0.23, "Vzz_1e21_V_per_m2": -2.17, "asymmetry": 0.31, "Vzz_axis": "along b", "contact_hyperfine_field_T": null}}}, "ground_state": {"method": "r²SCAN", "program": "dft", "energy_above_hull_meV_per_atom": 49, "magnetic_order": "antiferromagnetic"}, "notes_on_the_results": {"notes": ["The parameters are for atoms at rest. Velocities are for the γ ray of 77.3 keV. The splitting has the sign of eQVzz, for the ground level's tabulated quadrupole moment Q of +547 mb (Stone, IAEA, INDC(NDS)-0833, 2021).", "At Au the isomer shift comes out as +6.35 mm/s.", "At Au, a coarser mesh of k-points changes the quadrupole splitting by 0.02 mm/s.", "At Au the calculation gives a contact hyperfine field of size 16.8 T.", "By Löwdin's projections in the DFT code, Au's d orbitals hold 9.58 electrons, and dxy + dx²−y² − (dxz + dyz)/2 − dz² is 0.00, with z along the axis of Vzz. These counts move charge from anions to cations, so they compare only between sites with like neighbours, and to about 0.03 electron. A positive imbalance makes Vzz more positive, but uneven p orbitals, which aren't counted, often outweigh it.", "The isomer shift is against a source in Pt, from the density at the nucleus by a straight line that is fitted to the measured shifts of 12 sites. It misses those by nearly a fifth of their range, so the shift isn't given as a value."]}, "run_times": {"this_property": ["r²SCAN single point with electric field gradients (20 atoms, 324 k-points, spin-polarised): 3.0 min on 16 vCPUs (Intel Xeon).", "r²SCAN single point with electric field gradients on a coarser k-mesh as a check (20 atoms, 160 k-points, spin-polarised): 2.3 min on 16 vCPUs (Intel Xeon).", "r²SCAN single point (20 atoms, 160 k-points, spin-polarised): 1.9 min on 16 vCPUs (AMD EPYC).", "Together these used 1.9 vCPU-hours."]}}